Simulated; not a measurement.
{"formula": "Ti3MnRu2Al3", "space_group": "P-62m", "property": "plasma frequency and Fermi velocity", "method": {"name": "r²SCAN", "program": "The DFT code and BoltzTraP2 26.3.1", "known_error": "In our tests on 28 metals, its plasma frequencies missed the measured ones by 13% in the median and were mostly too high, most of all in the magnets Fe and FeSn, at 1.7 and 2.6 times the measured."}, "notes": ["BoltzTraP2 interpolated the bands from 168 irreducible k-points. The sums over the Fermi surface are at 300 K, without spin–orbit coupling. The plasma frequency is Drude's, unscreened. All electrons are taken to have one mean free path λ, which isn't calculated. Correlations that make electrons heavier are left out."], "values": {"plasma_frequency_eV": 2.43, "rms_fermi_velocity_1e5_m_per_s": 2.76, "resistivity_times_mean_free_path_1e-16_ohm_m2": 24.4, "lowest_plasma_frequency_eV": 2.0, "highest_plasma_frequency_eV": 3.11, "resistivity_times_mean_free_path_along_best_axis_1e-16_ohm_m2": 16.8, "resistivity_times_mean_free_path_along_worst_axis_1e-16_ohm_m2": 31.4}, "structure": {"cell": {"a": 7.094, "c": 3.004}, "sites": [["Ti", "3f", 0.2702, 0, 0], ["Mn", "1b", 0, 0, 0.5], ["Ru", "2c", "1/3", "2/3", 0], ["Al", "3g", 0.6221, 0, 0.5]], "relaxed_in": "r²SCAN", "starting_structure": "a calculated one from the Alexandria database"}, "ground_state": {"method": "r²SCAN", "program": "dft", "energy_above_hull_meV_per_atom": 128, "magnetic_order": "none"}, "notes_on_the_results": {"notes": ["The plasma frequency is 2.00 eV in the ab plane and 3.11 along c, with a root mean square of 2.43. On their own k-mesh, these sums have 0.43 states per eV and atom at the Fermi level.", "The resistivity times λ is 31.4 × 10⁻¹⁶ Ω m² in the ab plane and 16.8 along c, with a harmonic mean of 24.4."]}, "run_times": {"this_property": ["r²SCAN single point with band energies (9 atoms, 468 k-points, bands at 64 k-points): 17 s on 4 vCPUs (AMD EPYC).", "r²SCAN single point with band energies, 2 runs (9 atoms, 468 k-points): 14 s (bands at 168 k-points) and 16 s (bands at 320 k-points) on 16 vCPUs (AMD EPYC).", "BoltzTraP2, band interpolation and Boltzmann transport, 2 runs (9 atoms, 6 bands): 3 s (64 irreducible k-points) and 4 s (168 irreducible k-points) on 4 vCPUs (AMD EPYC).", "Together these used 9.6 vCPU-minutes."]}}